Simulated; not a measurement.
{"formula": "In7GeIrO8", "space_group": "F-43m", "property": "Seebeck coefficient against doping and temperature", "of": {"carriers": "holes"}, "method": {"name": "Boltzmann equation at a constant relaxation time, on r²SCAN's bands with spin–orbit coupling", "program": "The DFT code and BoltzTraP2 26.3.1", "known_error": "In our tests on 18 doped crystals with gaps under 1 eV in r²SCAN, it missed 76 measured coefficients by 24 μV/K in the median, and nine in ten by under 100."}, "notes": ["BoltzTraP2 interpolated the bands from 40 k-points that symmetry leaves distinct, and misses further points near the edges by about 1 meV.", "Each mass is that of one parabolic band with as many holes and the same conductivity or Seebeck coefficient. Those are of the holes alone, and count the undoped crystal's own among them.", "While one sign of carrier conducts, the coefficient depends on how the relaxation time changes with energy, and not on its length. The second set of values has scattering in proportion to the density of states, which in doped crystals missed measurements by more, nearly always falling short, and sometimes had the wrong sign.", "Doping only moves the Fermi level in the static crystal's bands, which is crude at 10²¹ per cm³. Phonon drag and polarons are left out, and whether the crystal can be so doped or so heated isn't calculated.", "The remaining notes are on the crystal's structure and ground state.", "The gap of an oxide of Zn, Cd, In or tetravalent Sn in r²SCAN is often half the real one."], "caution": "Some of these results are doubtful; see the notes after them.", "structure": {"cell": {"a": 10.162}, "sites": [["In", "4a", 0, 0, 0], ["In", "24g", 0.5007, 0.25, 0.25], ["Ge", "4b", 0.5, 0.5, 0.5], ["Ir", "4c", 0.25, 0.25, 0.25], ["O", "16e", 0.6011, 0.6011, 0.6011], ["O", "16e", 0.8796, 0.8796, 0.8796]], "relaxed_in": "r²SCAN", "starting_structure": "a calculated one from the Materials Project"}, "values": {"net_doping_per_cm3": [1e+18, 1e+19, 1e+20, 1e+21], "seebeck_coefficient_microvolt_per_K": {"300 K": [773, 574, 376, 181], "600 K": [320, 599, 408, 205], "900 K": [-338, -39, 406, 220]}, "seebeck_coefficient_with_scattering_by_density_of_states_microvolt_per_K": {"300 K": [764, 566, 372, 204], "600 K": [-657, -283, 422, 248], "900 K": [-305, -431, -367, 227]}, "conductivity_over_relaxation_time_1e18_per_ohm_m_s": {"300 K": [0.0048, 0.048, 0.47, 4.3], "600 K": [0.0052, 0.035, 0.35, 3.3], "900 K": [0.19, 0.071, 0.29, 2.7]}, "undoped_seebeck_coefficient_microvolt_per_K": {"600 K": -498, "900 K": -329}, "undoped_seebeck_coefficient_with_scattering_by_density_of_states_microvolt_per_K": {"600 K": -464, "900 K": -280}, "undoped_conductivity_over_relaxation_time_1e18_per_ohm_m_s": {"600 K": 0.017, "900 K": 0.26}, "undoped_carriers_of_each_sign_per_cm3": {"600 K": 9.4e+16, "900 K": 1.6e+18}, "fermi_level_below_the_valence_band_top_eV": {"300 K": [-0.18, -0.12, -0.06, 0.01], "600 K": [-0.4, -0.28, -0.16, -0.04], "900 K": [-0.57, -0.45, -0.28, -0.09]}, "conductivity_mass_in_electron_masses": {"300 K": [5.9, 5.9, 6.0, 6.6], "600 K": [8.1, 8.1, 8.1, 8.6], "900 K": [9.9, 9.9, 9.9, 10]}, "seebeck_mass_in_electron_masses": {"300 K": [8.7, 8.7, 8.6, 8.1], "600 K": [5.6, 5.6, 5.5, 5.0], "900 K": [4.2, 4.2, 4.1, 3.8]}, "highest_power_factor_over_relaxation_time_1e10_W_per_m_K2_s": {"300 K": 14, "600 K": 14, "900 K": 13}, "doping_at_that_power_factor_per_cm3": {"300 K": 9e+20, "600 K": 1e+21, "900 K": 1e+21}, "seebeck_coefficient_at_that_power_factor_microvolt_per_K": {"300 K": 187, "600 K": 205, "900 K": 220}, "gap_of_these_bands_eV": 0.71}, "ground_state": {"method": "r²SCAN", "program": "dft", "energy_above_hull_meV_per_atom": 0, "magnetic_order": "none"}, "notes_on_the_results": {"notes": ["The undoped crystal's own electrons and holes change the coefficient by 10 μV/K or more up to 10¹⁸ per cm³ at 600 K and up to 10²⁰ at 900 K, and the second set's often at heavier doping and lower temperature too. Those values, of which some even have their sign reversed, hang on the gap, and on giving electrons and holes the same relaxation time. r²SCAN usually makes a gap too narrow. HSE06 gives these bands a gap of 1.29 eV.", "The holes are so heavy that they may hop rather than move in bands, which the calculation assumes.", "The bands have a gap of 0.71 eV, against a gap of 0.81 eV without spin–orbit coupling.", "Within 0.3 eV of their top, the valence bands have maxima at L (4 valleys), at Γ (one valley, 0.05 eV lower) and at L (4 valleys, 0.22 eV lower). Valleys with a barrier of under 15 meV between them count as one.", "The undoped values hang on the gap, and the coefficient above all on the assumption that electrons and holes have the same relaxation time. At 600 K they hold only for a perfect crystal, since a real one's defects can outnumber so few carriers. At 300 K the gap is too wide for the sums to give them.", "The highest power factor is sought among the dopings of 10¹⁷ to 10²¹ per cm³ that give the coefficient the carriers' own sign, and leave the Fermi level within 0.5 eV of the gap. At 600 and 900 K it is still rising at one of those limits."]}, "run_times": {"this_property": ["r²SCAN+SOC single point with band energies, 4 runs (17 atoms, 4×4×4 k-mesh): from 15 s (bands at 2 k-points) to 44 s (bands at 52 k-points) on 16 vCPUs (AMD EPYC), summing to 96 s.", "BoltzTraP2, band interpolation and Boltzmann transport (17 atoms, 14 bands, 40 irreducible k-points): 7 s on 4 vCPUs (AMD EPYC).", "BoltzTraP2, band interpolation and search for valleys (17 atoms, 14 bands, 40 irreducible k-points): 5 s on 4 vCPUs (AMD EPYC).", "Together these used 26 vCPU-minutes."]}}